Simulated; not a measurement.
{"formula": "CsNiCl3", "space_group": "P6_3/mmc", "property": "band gap", "method": {"name": "HSE06, without phonons or spin–orbit coupling", "program": "dft", "known_error": "In our tests on 44 magnetic insulators of 3d metals, HSE06 missed the measured gap, mostly an edge of absorption, by 0.7 eV on average, and was usually too wide."}, "notes": ["Whether the gap is direct is judged in the zone of the magnetic cell, which is twice as large as the crystal's primitive cell and folds its bands.", "Excitations within a partly filled d shell can absorb light far below this gap.", "The remaining notes are on the crystal's structure and ground state.", "r²SCAN+U+rVV10 can choose the wrong magnetic order, or give one to a crystal that really has none."], "values": {"band_gap_eV": 4.47, "gap_type": "direct", "least_direct_gap_eV": 4.47, "sizes_of_the_largest_moments_within_atomic_spheres_μB": {"Ni": 1.68}}, "measured": ["Measured: optical gap 3.51 eV (powder, diffuse reflectance).", "Measured: ordered moment 1.05 μB (for Ni, extrapolated to 0 K).", "Measured: ordered moment 1.04 μB (for Ni, neutron scattering)."], "structure": {"cell": {"a": 7.114, "c": 5.914}, "sites": [["Cs", "2c", "1/3", "2/3", 0.25], ["Ni", "2a", 0, 0, 0], ["Cl", "6h", 0.845, 0.69, 0.25]], "relaxed_in": "r²SCAN+U+rVV10 (U = 2.4 eV on Ni)", "starting_structure": "a measured one from the Crystallography Open Database"}, "ground_state": {"method": "r²SCAN+U+rVV10", "program": "dft", "energy_above_hull_meV_per_atom": 0, "band_gap_eV": 3.41, "magnetic_order": "antiferromagnetic"}, "run_times": {"this_property": ["HSE06 single point with band energies (20 atoms, 18 k-points, bands at 7 k-points, spin-polarised): 54 s on 16 vCPUs (AMD EPYC)."]}}